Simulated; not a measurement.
{"formula": "V5Re4", "space_group": "I4/mmm", "property": "orbital make-up of the electronic states", "method": {"name": "r²SCAN, with Löwdin's projections of the states", "program": "our DFT code", "known_error": "In our tests on 61 crystals, our DFT code and VASP agreed within 0.05 eV on a centre and 1 point on a share nine times in ten, but another choice of orbitals often changes a share by 10 to 60% of itself, and typically moves a centre by 0.1 eV, or by 0.3 for an early metal's d and 0.7 for a metal's p."}, "notes": ["Our DFT code projects the states on free atoms' orbitals, made orthogonal by Löwdin's method, and our own script averages over energy, so counts and shares are approximate.", "A shell's centre is the mean energy of the middle 80% of its filled states, over all its element's atoms, and its marks are the means around their 10% and 90% points. Its count includes its share of the bonds, so a formally empty shell has one too.", "Energies are from the Fermi level, and states are counted down to −12 eV, or −17 for V 3d. A shell may have gaps between its marks, so its centre is a mean and needn't be a level. Weight in a distant band can pull a mark far out, and the centre too.", "Densities of states are of both spins, and are converged to about 5%, except beside narrow peaks and in dips. Those at the Fermi level are averaged over about 0.1 eV, so beside a steep edge they take in its tail.", "The rest of the states lies in shells that aren't named, such as most elements' outer s, or in no orbital, as between the atoms. Most metals' empty p shells aren't projected on, so their neighbours' counts and shares take in part of that weight.", "These states are calculated without spin–orbit coupling, which would split Re 5d."], "values": {"filled_shells": {"V 3d": {"electrons_per_atom": 3.9, "centre_eV": -2.13, "lower_mark_eV": -4.5, "upper_mark_eV": -0.6}, "Re 5d": {"electrons_per_atom": 6.0, "centre_eV": -3.33, "lower_mark_eV": -5.3, "upper_mark_eV": -1.4}}, "states_at_the_fermi_level_per_eV_per_atom": 0.48, "mean_states_per_eV_per_atom_in_ranges_from_the_fermi_level": {"−1.5 to 0 eV": 0.85, "−0.3 to 0 eV": 0.49, "0 to 0.3 eV": 0.47, "0 to 1.5 eV": 0.88}, "shares_at_the_fermi_level_percent": {"V 3d": 61, "Re 5d": 25, "the rest": 15}, "states_at_the_fermi_level_per_eV_per_atom_of_its_element": {"V 3d": 0.52, "Re 5d": 0.26}}, "structure": {"cell": {"a": 9.061, "c": 3.02}, "sites": [["V", "2a", 0, 0, 0], ["V", "8i", 0.3335, 0, 0], ["Re", "8h", 0.3342, 0.3342, 0]], "relaxed_in": "r²SCAN", "starting_structure": "a calculated one from the Alexandria database"}, "ground_state": {"method": "r²SCAN", "program": "our DFT code", "energy_above_hull_meV_per_atom": 45, "magnetic_order": "none"}, "notes_on_the_results": {"notes": ["Within 1.5 eV of the Fermi level the density of states, per eV and atom and averaged over about 0.1 eV, is highest (1.60) at −1.25 eV. Within 1.5 eV of the Fermi level it is lowest (0.45) at −0.35 eV."]}, "run_times": {"this_property": ["Our DFT code, r²SCAN single point with density of states (9 atoms, 12×12×12 k-mesh, 23×23×23 k-mesh for the density of states): 50 s on 16 vCPUs (Intel Xeon)."]}}